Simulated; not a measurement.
{"formula": "TiB2", "space_group": "P6/mmm", "property": "optical response and colour of a metal", "method": {"name": "r²SCAN", "program": "dft", "known_error": "In our tests on 21 metals, its reflectance near 633 nm missed the measured one by 4 percentage points in the median, but by 19 to 28 in copper, TiN and AuAl₂, and in an earlier test by 38 in VN."}, "notes": ["The spectrum is that of independent particles, without local fields or spin–orbit coupling. The free electrons' damping isn't calculated, but taken as 0.1 eV. The transitions between bands are smeared by 0.1 eV, and their lifetimes, which would smooth peaks and dips, are left out.", "A reflectance is a flat surface's at normal incidence, and the colour is that of its mirror reflection in daylight. They and ε are means over polarisations. The film is free-standing and has that mean ε, and the sunlight is AM1.5G. The sphere is far smaller than the wavelength, and a value for a range is a mean over photon energy.", "The lowest plasmon is taken as the first energy at which ε₁ rises through zero with an ε₂ under 2, or under 5 if that zero is sharp."], "structure": {"cell": {"a": 3.025, "c": 3.222}, "sites": [["Ti", "1a", 0, 0, 0], ["B", "2d", "1/3", "2/3", 0.5]], "relaxed_in": "r²SCAN", "starting_structure": "a measured one from the Crystallography Open Database"}, "values": {"unscreened_plasma_energy_of_free_electrons_eV": 3.73, "least_unscreened_plasma_energy_over_polarisations_eV": 3.55, "polarisation_of_plasmon_and_onset": "none, as they are those of the mean ε", "lowest_plasmon_eV": null, "interband_onset_eV": null, "reflectance_percent": {"450 nm": 50, "550 nm": 55, "633 nm": 57, "650 nm": 57}, "permittivity_at_633_nm": {"ε1": -0.08, "ε2": 24}, "interband_ε2": {"0.5 eV": 46, "0.75 eV": 45, "1 eV": 39, "1.25 eV": 34, "1.5 eV": 30, "2 eV": 23, "3 eV": 14, "5 eV": 8.9}, "plasmonic_quality_−ε1/ε2_at_633_nm": 0.0, "colour_CIELAB": {"L*": 79, "a*": 0, "b*": 5, "C*": 5}, "sunlight_absorbed_by_an_opaque_piece_percent": 42, "daylight_through_a_10_nm_film_percent": 21, "width_of_hyperbolic_range_eV": 0.0, "absorption_of_a_small_sphere_in_water_um2_per_um3": {"400 to 700 nm": 15, "700 to 1350 nm": 4.3}, "mean_interband_ε2_from_800_to_2500_nm": 39}, "ground_state": {"method": "r²SCAN", "program": "dft", "energy_above_hull_meV_per_atom": 0, "magnetic_order": "none"}, "notes_on_the_results": {"notes": ["The free electrons' plasma energy is 3.73 eV (3.8 across c and 3.5 along c). The mean ε₁ first rises through zero at 0.57 eV, but with an ε₂ of 54 that is too damped to count as a plasmon. The mean ε has no plasmon up to 22 eV.", "The mean ε₂ of the transitions between bands is already over 1 at 0.3 eV, the lowest energy that is looked at, so no onset is given.", "At 633 nm, by axis, ε is −1.2 + 23i across c and 2.2 + 26i along c.", "The absorption of a small sphere of it in water has no strong, clear peak between 0.5 and 5 eV, but rises to 56 μm² per μm³ by 5 eV. The sphere's plasmon needs ε₁ near −3.5 and a small ε₂.", "From 5.08 eV to 7.22 eV, ε₁ is negative for one polarisation and positive for another, and that is the widest of several such stretches. But to count as hyperbolic it has to be larger in size than ε₂ in both, and no such range is 0.05 eV wide. Within that stretch it comes nearest at 6.00 eV, where ε is 2.7 + 7.4i across c and −2.4 + 8.6i along c."]}, "run_times": {"this_property": ["r²SCAN single point with independent-particle optics (3 atoms, 14×14×14 k-mesh, 15 empty bands): 3.3 min on 4 vCPUs (AMD EPYC)."]}}